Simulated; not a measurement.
{"formula": "Fe2CrSi", "space_group": "Fm-3m", "property": "infrared spectrum", "method": {"name": "r²SCAN, from the harmonic vibrations at Γ and the Born charges, with those charges from Berry phases, and with the electronic permittivity in PBEsol+U (U = 2.8 eV on Cr and 3.5 eV on Fe)", "program": "dft", "known_error": "In our tests of r²SCAN on 200 measured infrared and Raman lines of 41 crystals, half of the frequencies were within 1.6% and nine in ten within 7%, soft ones worst, but no intensity was compared with a measurement; none of those tests was on a magnet."}, "notes": ["By symmetry, the optical modes are T2g, seen in Raman spectra alone; and 2T1u, seen in infrared spectra alone.", "Only a few kinds of bond are examined in naming a mode's motion, so it may also stretch others.", "The magnetic order has less symmetry than the atoms, and the modes are averaged over its domains, so any splitting that it causes is left out.", "The lines are at their harmonic, transverse frequencies. Stability away from Γ wasn't calculated. Intensities are areas, averaged over directions and for a mole of the formula as it's written. A relative one has the largest as 100, and is null where symmetry forbids the line. Only the main shares of the kinetic energy are given.", "The remaining notes are on the crystal's structure and ground state.", "r²SCAN puts the magnetic metals Cr, Fe and Co too low in energy beside many of their compounds, so one that has been made can seem unstable, most of all where that element is among its competing phases.", "In an intermetallic compound, boride, carbide or silicide of a transition metal, the gap in r²SCAN can be too wide as well as too narrow.", "r²SCAN can choose the wrong magnetic order, or give one to a crystal that really has none."], "values": {"infrared_active_lines": 2, "strongest_line_cm-1": 352, "its_intensity_km_per_mol": 4480, "total_intensity_km_per_mol": 7428, "highest_polar_longitudinal_frequency_cm-1": 457, "lines": [{"frequency_cm-1": 298, "symmetry": "T1u", "relative_intensity": 66, "raman_active": false, "kinetic_energy": "Cr 73%, Fe 24%"}, {"frequency_cm-1": 322, "symmetry": "T2g", "relative_intensity": null, "raman_active": true, "kinetic_energy": "Fe 100%"}, {"frequency_cm-1": 352, "symmetry": "T1u", "relative_intensity": 100, "raman_active": false, "kinetic_energy": "Si 82%, Fe 18%", "motion": "stretches Fe–Si"}]}, "structure": {"cell": {"a": 5.558}, "sites": [["Fe", "8c", 0.25, 0.25, 0.25], ["Cr", "4a", 0, 0, 0], ["Si", "4b", 0.5, 0.5, 0.5]], "relaxed_in": "r²SCAN", "starting_structure": "a calculated one from the Materials Cloud three-dimensional crystals database, as copied in the data set Massive Atomic Diversity"}, "ground_state": {"method": "r²SCAN", "program": "dft", "energy_above_hull_meV_per_atom": 123, "magnetic_order": "antiferromagnetic"}, "notes_on_the_results": {"notes": ["HSE06 gave no electronic permittivity. The electrons, or their response, did not reach self-consistency. So PBEsol stood in for HSE06, with a U of 2.8 eV on Cr and 3.5 eV on Fe. In our tests PBEsol+U's value was 8 to 34% above HSE06's in seven magnets, and 81% in one with a narrow gap, so it doesn't compare well with another crystal's in HSE06.", "The Born charges, as means over directions and each element's atoms, are −5.36 for Fe, 5.77 for Cr and 4.95 for Si. A flat surface's strongest phonon polariton, at which the permittivity is −1, lies at 454 cm⁻¹."]}, "run_times": {"this_property": ["r²SCAN finite-difference Γ-point phonons with their ground state (8 atoms, 490 k-points, spin-polarised): 5.4 min on 16 vCPUs (AMD EPYC).", "r²SCAN single point with Berry-phase polarisation, 6 runs (8 atoms, 700 k-points, spin-polarised): 93 s to 7.2 min each on 4 vCPUs (AMD EPYC), summing to 20 min.", "r²SCAN single point with Berry-phase polarisation (8 atoms, 700 k-points, spin-polarised): 2.1 min on 16 vCPUs (AMD EPYC).", "HSE06 single point (8 atoms, 96 k-points, spin-polarised): 21 s on 16 vCPUs (AMD EPYC).", "HSE06 DFPT permittivity and Born charges with their ground state, stopped by an error, 2 runs (8 atoms, 96 k-points, spin-polarised): 5.5 to 7.2 min each on 16 vCPUs (AMD EPYC).", "PBEsol+U single point, 10 runs (8 atoms, spin-polarised): from 5 s (96 k-points) to 19 s (490 k-points) on 4 vCPUs, summing to 1.7 min.", "PBEsol+U search for the lowest filling of the orbitals, 2 runs (8 atoms, 32 k-points, spin-polarised, light settings): 5 to 57 s each on 4 vCPUs.", "PBEsol+U single point with band energies, 3 runs (8 atoms, 490 k-points, spin-polarised): from 15 s (bands at 33 k-points) to 30 s (bands at 150 k-points) on 4 vCPUs (AMD EPYC), summing to 61 s.", "PBEsol+U DFPT permittivity and Born charges with their ground state (8 atoms, 256 k-points, 600-point k-mesh for the field's response in a reduced basis, 1,152-point k-mesh for the sum of the electric susceptibility, spin-polarised): 2.8 min on 16 vCPUs (AMD EPYC).", "Together these used 7.8 vCPU-hours."]}}